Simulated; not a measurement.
{"formula": "CsMo6Te7", "space_group": "R-3", "property": "band gap", "method": {"name": "HSE06, without phonons or spin–orbit coupling, but for the values that name the coupling", "program": "dft", "known_error": "In our tests HSE06 closed several narrow gaps, of up to 0.3 eV, and an optical one of 0.75 eV. A zero can also be false where the real crystal has a lower symmetry."}, "notes": ["The calculation keeps the crystal's symmetry, so it could miss a gap that needs orbitals or charges to order, or atoms to pair."], "values": {"band_gap_eV": 0.0, "band_gap_with_spin_orbit_eV": 0.0}, "structure": {"cell": {"a": 10.318, "c": 25.456}, "sites": [["Cs", "6c", 0, 0, 0.1216], ["Mo", "18f", 0.012, 0.1547, 0.5442], ["Mo", "18f", 0.0173, 0.1543, 0.3646], ["Te", "6c", 0, 0, 0.2757], ["Te", "18f", 0.0016, 0.3698, 0.2967], ["Te", "18f", 0.0073, 0.3695, 0.1199]], "relaxed_in": "r²SCAN+rVV10", "starting_structure": "a calculated one from the Materials Project"}, "ground_state": {"method": "r²SCAN+rVV10", "program": "dft", "energy_above_hull_meV_per_atom": 1, "band_gap_eV": 0.0, "band_gap_with_spin_orbit_eV": 0.0, "magnetic_order": "none"}, "notes_on_the_results": {"notes": ["When HSE06 is made self-consistent with spin–orbit coupling, there is still no gap.", "The remaining notes are on the crystal's structure and ground state.", "The ground state's Fermi level lies about 0.3 eV below a gap of about 0.9 eV, with 4 holes between them for every 28 atoms."]}, "run_times": {"this_property": ["HSE06 single point with band energies (28 atoms, 3×3×3 k-mesh, bands at 5 k-points): 80 s on 32 vCPUs (Intel Xeon).", "HSE06 single point (28 atoms, 3×3×3 k-mesh): 40 s on 32 vCPUs (Intel Xeon).", "r²SCAN+SOC single point with band energies (28 atoms, 50 k-points, with a search for the band edges over many further k-points): 2.2 min on 16 vCPUs (Intel Xeon).", "HSE06+SOC single point with band energies (28 atoms, 3×3×3 k-mesh, bands at 2 k-points): 76 min on 8 vCPUs (Intel Xeon).", "r²SCAN single point (28 atoms, 16 k-points): 15 s on 4 vCPUs (Intel Xeon).", "r²SCAN single point (28 atoms, 5×5×5 k-mesh): 18 s on 16 vCPUs (AMD EPYC).", "r²SCAN single point with band energies (28 atoms, 4×4×4 k-mesh, bands at 70 k-points): 91 s on 16 vCPUs (Intel Xeon).", "Together these used 12 vCPU-hours."]}}